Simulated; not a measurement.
{"formula": "KF", "space_group": "Fm-3m", "property": "the elastic constants, and the bulk, shear and Young's moduli", "method": {"name": "small strains, starting from the crystal as relaxed in r²SCAN+D4", "program": "our DFT code", "run_in": "r²SCAN+D4", "as_run": ["Our DFT code strained the relaxed crystal, in r²SCAN+D4."], "in_general": "The cell is strained slightly along each independent direction, its atoms are relaxed, and the elastic constants are read from the stresses, in the ground state's own method and magnetic order. The moduli are Hill's means for a dense polycrystal at 0 K. They say how a perfect crystal gives at first, and nothing of when it yields or breaks. Our DFT code, VASP or ABINIT gives the forces and stresses, and our own scripts fit the constants to them. Outside our DFT code they also relax the atoms, and they correct VASP's stress for its cutoff."}, "notes": ["Our DFT code strained the relaxed crystal, in r²SCAN+D4."], "structure": {"cell": {"a": 5.306}, "sites": [["K", "4a", 0, 0, 0], ["F", "4b", 0.5, 0.5, 0.5]], "relaxed_in": "r²SCAN+D4", "starting_structure": "a measured one from the Crystallography Open Database"}, "values": {"bulk_modulus_in_GPa": 36, "shear_modulus_in_GPa": 18, "Young's_modulus_in_GPa": 47}, "notes_on_the_results": {"notes": ["Elastic constants in GPa (atoms relaxed under strains of about 1%): C₁₁ = 79.8, C₁₂ = 14.3, C₄₄ = 12.2.", "A polycrystal, by Hill's mean: bulk modulus 36.1 GPa, shear modulus 18.4 GPa, Young's modulus 47.2 GPa, Poisson's ratio 0.28.", "A scan of these strained cells with the program dftd4 found no sharp step in D4."]}, "run_times": {"this_calculation": ["Our DFT code, r²SCAN+D4 relaxation in a fixed cell for the elastic constants, 3 runs (2 atoms, 8×8×8 k-mesh, 1 step): 2 s each on 4 vCPUs, summing to 6 s.", "dftd4, D4 dispersion coefficients under strain (2 atoms): 1 s on 4 vCPUs (AMD EPYC).", "Together these used 28 vCPU-seconds."]}}